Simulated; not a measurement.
{"material": "amorphous Ge₁₄Ag₁₂Te₅₅Se₁₉", "family": "selector and phase-change alloys", "design": {"base": "Te", "second": "Ge", "second_percent": 14, "third": "Ag", "third_percent": 12, "fourth": "Se", "fourth_percent": 19}, "nominal_atomic_percent": {"Ag": 12.0, "Ge": 14.0, "Se": 19.0, "Te": 55.0}, "method": "One cell of this glass, which learned potentials quenched from the melt and DFT then relaxed. One cell's values scatter about the glass's. The melts were cooled under a load, which was chosen to bring six trial glasses near their measured densities. So fast a quench leaves more disorder than a real glass has, and the composition may really crystallise or unmix. VASP then calculated the cells in r²SCAN+rVV10 at one k-point, without spin. A cell counts as relaxed if no force is over 0.15 eV/Å. A learned potential proposes how the ions follow a strain or a field, and directions in which it slides are pinned. That can leave one cell's modulus a fifth too high. The moduli are Voigt's averages, an upper bound. Neighbours are counted within 0.4 Å of the sum of their covalent radii but not across four-membered rings, and their means are over the atoms. The mean bond length averages each kind of bond's median. The formation energy is from the elements' crystals and molecules, whose runs had their own cutoff and k-meshes, with no correction. The electrons' responses are plain r²SCAN's. The spectrum is of independent electrons on a finer mesh, with the empty bands raised by HSE06's shift. Tauc's line is fitted where α is 100,000 to 400,000 per cm. The index is at 1550 nm, from that spectrum alone. The index leaves out the defects' absorption, below the Tauc gap or under 0.25 eV in r²SCAN. A nearly gapless cell's index can be a fifth from the others'.", "check_against_measurements": {"summary": "Against measurements on chalcogenide films and glasses, this method's mean error, and its root-mean-square error in a change, were: density 3% low and 4% (32 cases, and 1 with no value); Young's modulus 14% low and 20% (32 cases); index 7% high and 11% (18 cases); dielectric constant κ 4% high and 24% (8 cases, and 2 with no value); Tauc gap 22% low and 29% (27 cases). Over amorphous materials of all sorts, they were 1% high and 2% for 50 bond lengths, and 1% high and 13% for 53 coordination numbers. Between like materials the Tauc gap did no better than predicting no change. There were too few cases to judge dielectric constant κ. No formation energy or thermal conductivity was compared.", "properties": {"density": {"bar": "met", "least_change_taken_as_resolved": "10%"}, "Young's modulus": {"bar": "missed, with an error in a change of 20%, against a bar of 13% and 44% for predicting no change", "least_change_taken_as_resolved": "22%"}, "refractive index": {"bar": "missed, with an error in a change of 11%, against a bar of 3.5% and 22% for predicting no change", "least_change_taken_as_resolved": "13%"}, "mean bond length": {"bar": "missed, with an error in a change of 2.7% among films, against a bar of 2% and 22% for predicting no change", "least_change_taken_as_resolved": "4%"}, "mean coordination number": {"bar": "missed, with an error in a change of 13% (15% among films), against a bar of 10% and 69% for predicting no change", "least_change_taken_as_resolved": "17%"}}, "failed": {"Tauc gap, between like materials": "an error in a change of 29%, against a bar of 9% and 24% for predicting no change"}}, "atoms_in_the_cell": {"Ag": 12, "Ge": 14, "Se": 19, "Te": 55}, "density_g_per_cm3": 5.821, "youngs_modulus_gpa": 25.467, "mean_coordination": 3.0, "mean_bond_length_angstrom": 2.699, "formation_energy_ev_per_atom": 0.014, "refractive_index": 4.181, "bulk_modulus_gpa": 22.018, "shear_modulus_gpa": 9.741, "hse06_gap_between_levels_at_gamma_ev": 0.37, "failures": ["It gave no response to a field. Its gap in r²SCAN is under 0.25 eV, which is too narrow for a finite field."], "structure_from_the_learned_potential": {"cubic_cell_side_angstrom": 14.328, "positions_angstrom": {"Ag": [[4.689, 5.69, 3.517], [4.294, 11.847, 11.189], [10.736, 3.727, 3.424], [13.836, 12.569, 0.768], [5.379, 5.551, 10.085], [6.575, 11.409, 7.725], [7.316, 7.219, 11.459], [8.954, 1.594, 14.102], [9.505, 5.979, 12.809], [8.159, 13.433, 3.277], [9.634, 0.749, 8.449], [8.42, 9.206, 8.145]], "Ge": [[9.826, 7.47, 4.679], [11.866, 0.604, 2.575], [5.322, 12.435, 0.175], [12.395, 3.333, 0.111], [2.668, 11.604, 8.133], [14.152, 8.267, 1.977], [13.306, 0.691, 8.505], [2.908, 12.927, 5.198], [4.06, 3.945, 12.796], [5.45, 8.481, 0.859], [5.91, 1.095, 11.25], [0.004, 8.078, 11.143], [12.131, 7.517, 8.034], [11.557, 3.902, 8.224]], "Se": [[1.64, 6.4, 10.696], [13.083, 2.682, 2.418], [0.8, 1.582, 5.332], [3.558, 3.193, 0.638], [12.056, 3.075, 6.068], [5.734, 13.308, 9.495], [7.681, 12.636, 14.271], [13.42, 13.267, 3.449], [10.029, 1.053, 3.909], [6.166, 6.547, 14.01], [2.302, 4.329, 3.242], [6.436, 6.962, 7.144], [7.149, 9.465, 2.153], [12.867, 1.348, 13.235], [6.361, 3.267, 12.877], [7.081, 0.932, 1.577], [10.104, 7.562, 9.36], [12.045, 7.343, 5.633], [2.644, 10.157, 10.015]], "Te": [[2.625, 2.57, 11.115], [8.55, 0.774, 11.425], [1.701, 6.84, 0.851], [5.147, 12.942, 2.694], [12.338, 6.973, 12.456], [5.198, 4.839, 6.125], [8.316, 12.297, 11.804], [3.433, 14.096, 8.591], [3.855, 6.573, 12.279], [4.88, 2.765, 9.328], [8.663, 5.051, 4.685], [9.029, 8.833, 13.034], [0.738, 10.173, 12.544], [0.478, 9.529, 4.183], [10.987, 9.425, 11.182], [6.426, 8.362, 4.495], [10.093, 12.356, 9.036], [4.343, 10.217, 13.6], [13.106, 9.985, 0.195], [14.137, 4.818, 13.171], [6.468, 9.501, 10.006], [8.158, 12.986, 6.047], [4.493, 8.008, 8.674], [4.057, 14.129, 12.934], [1.014, 2.186, 7.84], [0.677, 12.139, 6.567], [12.352, 6.38, 2.239], [1.924, 13.801, 0.841], [1.284, 2.1, 14.23], [0.508, 5.342, 4.736], [3.564, 8.029, 2.618], [3.125, 2.073, 4.446], [13.542, 5.475, 8.682], [11.815, 12.788, 11.255], [9.786, 11.771, 1.822], [11.716, 2.129, 10.065], [10.135, 8.017, 2.106], [2.929, 5.252, 7.592], [9.223, 5.062, 8.175], [7.635, 2.377, 7.544], [13.594, 9.428, 8.967], [2.657, 11.528, 2.873], [6.165, 0.597, 5.917], [6.547, 2.589, 3.435], [11.247, 13.901, 0.234], [14.286, 13.282, 10.191], [7.149, 5.267, 2.246], [4.248, 10.738, 6.274], [1.825, 7.445, 5.933], [7.944, 4.463, 10.875], [11.671, 0.494, 6.329], [9.94, 4.078, 0.479], [11.919, 11.128, 3.525], [11.238, 11.506, 6.46], [8.707, 9.72, 5.505]]}}, "structure_relaxed_by_dft": {"cubic_cell_side_angstrom": 14.564, "positions_angstrom": {"Ag": [[4.776, 6.122, 3.624], [4.522, 12.245, 11.27], [10.728, 3.899, 3.314], [13.617, 12.664, 0.825], [5.813, 5.398, 10.516], [6.628, 11.313, 7.873], [7.794, 7.302, 11.423], [8.888, 1.738, 14.428], [9.798, 6.112, 13.051], [8.3, 13.948, 3.236], [9.78, 0.735, 8.483], [8.611, 9.3, 8.222]], "Ge": [[10.126, 7.732, 4.7], [11.875, 0.748, 2.61], [5.404, 12.623, 0.093], [12.536, 3.334, 0.005], [2.716, 11.419, 8.394], [14.348, 8.386, 2.085], [13.493, 0.83, 8.579], [3.409, 12.898, 5.699], [3.964, 3.907, 13.21], [5.55, 8.702, 0.849], [6.126, 1.482, 11.773], [0.162, 8.114, 11.393], [12.408, 7.611, 8.222], [11.792, 3.978, 8.268]], "Se": [[1.895, 6.52, 10.907], [13.133, 2.784, 2.356], [1.173, 1.443, 5.584], [3.736, 2.789, 0.776], [12.237, 3.153, 6.109], [5.992, 13.386, 9.378], [7.787, 12.745, 0.054], [13.634, 13.82, 3.401], [10.097, 1.27, 3.986], [6.354, 6.7, 14.377], [2.25, 4.511, 3.233], [6.565, 7.09, 7.185], [7.24, 9.793, 2.132], [12.825, 1.296, 13.445], [6.336, 3.405, 13.242], [7.034, 0.984, 1.587], [10.346, 7.734, 9.483], [12.242, 7.285, 5.842], [2.753, 10.456, 10.528]], "Te": [[2.72, 2.703, 11.27], [8.655, 0.789, 11.764], [1.742, 7.023, 0.977], [4.648, 13.099, 2.581], [12.673, 6.952, 12.604], [5.218, 4.987, 6.114], [8.348, 12.55, 12.109], [3.689, 13.878, 8.392], [4.047, 6.546, 12.662], [5.096, 2.747, 9.611], [8.903, 5.356, 4.775], [9.294, 8.893, 13.206], [0.696, 10.285, 12.831], [0.45, 9.698, 4.224], [11.294, 9.5, 11.398], [6.638, 8.714, 4.476], [9.946, 12.56, 9.15], [4.648, 10.356, 13.598], [13.267, 10.014, 0.229], [14.415, 4.79, 13.496], [6.685, 9.526, 10.127], [7.565, 12.973, 5.735], [4.785, 7.592, 9.026], [4.308, 14.437, 12.956], [1.052, 2.284, 8.04], [0.908, 12.33, 6.709], [12.532, 6.488, 2.329], [1.433, 13.784, 14.46], [1.4, 1.834, 0.992], [0.505, 5.423, 4.853], [3.615, 8.383, 2.604], [3.313, 2.474, 4.645], [13.795, 5.52, 8.788], [11.745, 13.127, 11.273], [9.969, 12.061, 2.189], [11.807, 2.192, 10.116], [10.373, 8.162, 2.092], [3.023, 5.503, 7.686], [9.407, 5.128, 8.283], [7.689, 2.331, 7.722], [13.961, 9.456, 9.191], [2.138, 12.118, 2.065], [6.137, 0.696, 6.043], [6.68, 2.729, 3.418], [11.248, 14.208, 0.295], [14.155, 13.316, 9.998], [7.229, 5.382, 2.386], [4.304, 10.404, 6.562], [1.762, 7.601, 5.969], [8.552, 4.603, 10.922], [11.926, 0.54, 6.432], [10.091, 4.159, 0.408], [12.246, 11.645, 3.779], [11.47, 11.888, 6.696], [8.966, 9.973, 5.621]]}}, "run_times": ["melt and quench on the learned potential PET-MAD-S 1.6 (with VASP's single points, to correct its pressure), 6 runs (100 atoms): 5,778 to 9,433 s each on 4 vCPUs (AMD EPYC).", "r²SCAN+rVV10 relaxation in VASP, 6 runs (100 atoms): 686 to 1,480 s each on 16 vCPUs (AMD EPYC, Intel Xeon).", "a step, with no result, 4 runs: 103 to 127 s each on 16 vCPUs (AMD EPYC).", "r²SCAN+rVV10 elastic constants in VASP, 6 runs (100 atoms): 1,266 to 2,014 s each on 16 vCPUs (AMD EPYC).", "HSE06 levels in VASP, 4 runs (100 atoms): 300 to 313 s each on 16 vCPUs (AMD EPYC).", "r²SCAN optical spectrum in VASP, 4 runs (100 atoms): 755 to 1,022 s each on 16 vCPUs (AMD EPYC)."]}